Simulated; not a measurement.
{"formula": "CsAuBr4", "space_group": "P2_1/c", "property": "electric field gradients and quadrupole couplings", "method": {"name": "r²SCAN+rVV10", "program": "dft", "known_error": "These runs use's own PAW data, which differ from the ground state's."}, "notes": ["The gradients are for atoms at rest. Vzz is the tensor's principal value of largest size. A coupling is the size of eQVzz/h, for the isotope's tabulated quadrupole moment Q (Stone, IAEA, INDC(NDS)-0833, 2021). A site's number counts its element's sites in the structure's order.", "Spin–orbit coupling is left out, which can move the gradients at and beside Au. In our tests it moved some heavy elements' by next to nothing, and Bi's in Bi₂Se₃ by over half.", "The remaining notes are on the crystal's structure and ground state.", "In our tests on compounds of Rh, Ir, Pd, Pt or Au with oxygen or a halogen, the gap in r²SCAN+rVV10 was typically 30 to 50% narrower than HSE06's, which may itself be too wide.", "With spin–orbit coupling a gap in r²SCAN+rVV10 is usually too narrow, so it needn't be nearer the real one than the gap without."], "structure": {"cell": {"a": 7.575, "b": 6.319, "c": 10.447, "beta": 122.62}, "sites": [["Cs", "2a", 0, 0, 0], ["Au", "2d", 0.5, 0, 0.5], ["Br", "4e", 0.1218, 0.009, 0.3876], ["Br", "4e", 0.4528, 0.707, 0.3292]], "relaxed_in": "r²SCAN+rVV10", "starting_structure": "a calculated one from the Open Quantum Materials Database"}, "values": {"sites": {"Cs": {"Vzz_1e21_V_per_m2": -3.63, "asymmetry": 0.58, "isotope": "133Cs", "quadrupole_coupling_size_MHz": 0.301, "highest_NQR_line_MHz": 0.062}, "Au": {"Vzz_1e21_V_per_m2": 4.7, "asymmetry": 0.52, "Vzz_axis": "at 90° to its shortest bond (to Br)", "isotope": "197Au", "quadrupole_coupling_size_MHz": 62.2, "highest_NQR_line_MHz": 32.5}, "Br1": {"Vzz_1e21_V_per_m2": 59.0, "asymmetry": 0.12, "isotope": "79Br", "quadrupole_coupling_size_MHz": 440, "highest_NQR_line_MHz": 221}, "Br2": {"Vzz_1e21_V_per_m2": 59.6, "asymmetry": 0.08, "isotope": "79Br", "quadrupole_coupling_size_MHz": 445, "highest_NQR_line_MHz": 223}}}, "ground_state": {"method": "r²SCAN+rVV10", "program": "dft", "energy_above_hull_meV_per_atom": 0, "magnetic_order": "none"}, "notes_on_the_results": {"notes": ["By Löwdin's projections in the DFT code, Au's d orbitals hold 9.36 electrons, and dxy + dx²−y² − (dxz + dyz)/2 − dz² is −0.50, with z along the axis of Vzz. These counts move charge from anions to cations, so they compare only between sites with like neighbours, and to about 0.03 electron. A positive imbalance makes Vzz more positive, but uneven p orbitals, which aren't counted, often outweigh it.", "The gradient at Au is less sure than the known error says. Those of linear gold(I) were 11 to 38% too small, and those of square-planar gold(III) up to 1.9 mm/s off, most of all where the measured one is near zero."]}, "run_times": {"this_property": ["r²SCAN+rVV10 single point with electric field gradients (12 atoms, 90 k-points): 40 s on 4 vCPUs (Intel Xeon).", "r²SCAN+rVV10 single point (12 atoms, 90 k-points): 17 s on 16 vCPUs (Intel Xeon).", "Together these used 7.2 vCPU-minutes."]}}